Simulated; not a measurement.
{"step": "Al(N(CH3)2)(Me-amd)* → Al(N(CH3)2)* + Me-amd*", "abbreviations": {"Me-amd": "N,N'-dimethylacetamidinate, C4H9N2"}, "face": "CoAl(110)", "about": "Part of a network of reactions for the thermal atomic layer deposition of CoAl on itself. The slab was cut from the crystal at rev-vdW-DF2's lattice (a = 2.839 Å), and is 6.2 Å thick, with its lowest 50% of atoms held and Al and Co outermost. It's the face that NiAl and RhAl have lowest in rev-vdW-DF2, and its surface energy is 5% above that of CoAl's own lowest, (210), at the middle of the film's range of chemical potentials. In rev-vdW-DF2's tests of this slab with Cl, CO and an adatom, a finer k-mesh than the energies' moved an energy of adsorption by up to 0.02 eV (0.8%), a wider cell (where the site was the same) by 0.006 eV (0.3%), and more held layers by 0.04 eV (1.9%), where the percentages are of those energies' mean size. The clean slab has no moment in rev-vdW-DF2, but r²SCAN+rVV10 has a magnetic state that is 41 meV an atom lower, which isn't used.", "method": "Plane-wave PAW DFT in our DFT code. rev-vdW-DF2 made the structures and vibrations, from starts that learned potentials proposed, and r²SCAN+rVV10, optB88-vdW and RPBE are single points on those structures. optB88-vdW is close kin to rev-vdW-DF2, so their agreement shows little, and RPBE has no dispersion, so it binds large fragments too weakly. A star marks what is adsorbed. Each fragment is alone in its cell on a clean face, where a film that grows is crowded and rough. Energies are electronic, with no zero-point energy unless they say so. The slab is Al56Co56, with its lowest 56 atoms held, in a cell of 1.60 nm² by 25 Å, with a dipole correction. Its k-mesh is 2×2 shifted for structures and 2×2 shifted for energies, which are extrapolated from a Gaussian smearing of 0.2 eV. Each energy had a search for lower electronic states. rev-vdW-DF2's also tested for a magnet, and the other methods have spin only where it found one. Wavenumbers are with the slab held still, so by the reduced mass the stretch of a bond to one of its atoms is too low, by up to about half where that atom is much the lighter. Reactants and products are each at their lowest found, and apart, from runs that aren't among those timed here. Atoms count as bonded within 1.22 times the sum of their covalent radii plus 0.1 Å, and hollows of different stacking aren't told apart.", "search": "The learned potential PET-MAD began 32 scans, and refined the lowest, which it also tried at 24 other places. Another learned potential climbed from 32 copies of the lowest tops. DFT tried 3 of the lowest paths, and a lower one may exist. Moves between sites and conformers are taken to be faster than the step. One calculator jumped between all these structures, which is the likely cause of any warning on its trajectory's energy.", "known_errors": ["Against 15 barriers of small molecules on Ru, Rh, Ir and NiAl, derived from measurements (three are those of functionals that match molecular beams, one of them RPBE), the mean absolute error was 0.41 eV (46% of the mean size) in rev-vdW-DF2, 0.50 (55%) in r²SCAN+rVV10, 0.35 (39%) in optB88-vdW and 0.16 (18%) in RPBE. On average rev-vdW-DF2 put the 7 from the gas 0.56 eV (77%) too low, the 5 splittings on the surface 0.29 eV (31%) too low and the 3 recombinations 0.28 eV (22%) too high. In rev-vdW-DF2, 29 differences between them of over 0.2 eV (0.87 on average) were 58% off, and 86% had the right sign. So rev-vdW-DF2 missed our pass mark (0.2 eV and 25%, with differences under 50% off and 85% right in sign). RPBE met it. Trends between faces are barely tested. No measured case had a halogen, a precursor or a large ligand, or was on Mo or a silicide.", "In all 26 whole reactions that were checked against tabulated enthalpies (of metal halides, carbonyls and RuO₄), all four methods put the way from the gaseous precursor to the film too far uphill, by a mean 1.6 to 1.9 eV a molecule (47% to 57% of the mean size). Their spread doesn't show this error, and how it's shared among the steps is unknown.", "A random 162 steps were searched again on PET-MAD alone, about three times as hard and from another seed. In rev-vdW-DF2 its top was over 0.1 eV lower (about 14% of a typical barrier) in 24, and that much higher in 11. Only 10 of the lower ones were converged saddles that lead to the products, and those were at most 0.5 eV lower.", "As a test of the program alone, VASP made r²SCAN+rVV10 single points on the same structures for 1099 steps of smaller fragments without spin. Its barriers differed from our DFT code's by a mean 0.004 eV (0.6% of their mean size), and by at most 0.03."], "outcome": "The top is a saddle that was converged on DFT's forces, with a negative curvature along its mode. DFT relaxations from its two sides gave the structures before and after it. Those could stop at 0.05 eV/Å, so either may be a shelf and no true minimum.", "top_above_the_reactants_eV": {"rev-vdW-DF2": 0.59, "r²SCAN+rVV10": 0.5, "optB88-vdW": 0.7, "RPBE": 0.89, "range": "0.39 eV, 58% of their mean size (0.20 eV without RPBE)"}, "reaction_energy_eV": {"rev-vdW-DF2": 0.18, "r²SCAN+rVV10": 0.0, "optB88-vdW": 0.35, "RPBE": 0.26, "range": "0.35 eV, 177% of their mean size (0.35 eV without RPBE)", "signs": "too near zero to tell"}, "rates": {"about": "By transition-state theory, at kT/h over the highest in free energy of the top and the two sides, with no tunnelling, diffusion or count of equivalent paths. Where two fragments meet, a constant is per site, and is to be multiplied by both coverages. The adsorbate's atoms vibrate harmonically on a rigid slab, with imaginary modes and those under 50 cm⁻¹ raised to that, which understates the entropy of what is loosely bound.", "°C": [200, 300, 400], "forward": {"rev-vdW-DF2_zero_point_change_to_the_top_eV": -0.04, "rev-vdW-DF2_prefactor_over_the_top_at_300_°C_per_s": "6.1e+11", "log10_rate_constant_per_s": {"rev-vdW-DF2": [5.9, 6.9, 7.7], "r²SCAN+rVV10": [6.9, 7.7, 8.3], "optB88-vdW": [4.7, 5.9, 6.8], "RPBE": [2.7, 4.3, 5.4], "range": [4.2, 3.4, 2.9], "range_without_RPBE": [2.2, 1.8, 1.5]}}, "backward": {"rev-vdW-DF2_zero_point_change_to_the_top_eV": -0.03, "rev-vdW-DF2_prefactor_over_the_top_at_300_°C_per_s": "1.0e+12", "log10_rate_constant_per_s": {"rev-vdW-DF2": [8.0, 8.7, 9.2], "r²SCAN+rVV10": [7.1, 8.0, 8.6], "optB88-vdW": [8.7, 9.2, 9.7], "RPBE": [5.6, 6.8, 7.6], "range": [3.1, 2.4, 2.1], "range_without_RPBE": [1.6, 1.2, 1.1]}}}, "in_rev-vdW-DF2": {"apart": {"Al(N(CH3)2)(Me-amd)*": "Al to 2 Al and 1 Co; N to 1 Al", "Al(N(CH3)2)*": "Al to 2 Al and 2 Co", "Me-amd*": "N to 1 Co (×2)"}, "along_the_path": {"before": {"eV_against_the_top_on_the_structures_mesh": -0.06, "parting_Al1–N15_Å": 2.06, "bonded": "Al to 2 Al and 2 Co; N to 1 Al; N to 1 Co"}, "top": {"eV_against_the_top_on_the_structures_mesh": 0.0, "parting_Al1–N15_Å": 2.4, "bonded": "Al to 2 Al and 2 Co; N to 1 Al; N to 1 Co"}, "after": {"eV_against_the_top_on_the_structures_mesh": -0.55, "parting_Al1–N15_Å": 4.14, "bonded": "Al to 2 Al and 2 Co; N to 1 Co (×2)"}}, "at_the_top": {"bonds_to_the_slab_Å": {"Al1–Co(s)": [2.31, 2.46], "Al1–Al(s)": [2.67, 2.78], "N15–Al(s)": [2.05], "N21–Co(s)": [2.0]}, "own_bonds_Å": {"Al1–N6": 1.8, "C2–N6": 1.45, "N6–C7": 1.45, "Al1–N15": 2.4, "C11–N15": 1.48, "N15–C16": 1.36, "C16–C17": 1.51, "C16–N21": 1.33, "N21–C22": 1.47}, "bader_charge_e": 0.22, "bader_charges_e": {"Al1": 1.79, "C2": 0.35, "N6": -1.41, "C7": 0.36, "C11": 0.29, "N15": -1.39, "C16": 0.98, "C17": 0.01, "N21": -1.14, "C22": 0.31}, "work_function_eV": {"clean": 5.01, "with_it": 4.04}, "d_band_centre_of_the_bonded_atoms_when_clean_eV": -0.72, "largest_move_of_a_slab_atom_Å": 0.17, "wavenumbers_cm-1": "24i 41 51 69 82 95 119 121 125 150 169 185 194 211 238 242 246 255 267 280 316 378 388 457 524 549 611 636 794 938 969 999 1013 1053 1057 1075 1077 1083 1106 1120 1128 1161 1255 1325 1339 1354 1383 1395 1396 1408 1416 1419 1422 1424 1428 1447 1449 1458 1467 1491 2700 2836 2841 2869 2879 2908 2914 2950 2965 2967 2971 2984 2993 3000 3086", "structure_Å": "Al1 0.00 0.00 1.75; C2 -1.49 -0.12 4.19; H3 -1.94 -0.94 3.61; H4 -2.29 0.61 4.41; H5 -1.15 -0.53 5.16; N6 -0.39 0.48 3.44; C7 0.22 1.60 4.13; H8 -0.53 2.39 4.37; H9 0.69 1.29 5.09; H10 1.00 2.06 3.50; C11 2.54 -0.93 2.94; H12 3.51 -1.45 3.07; H13 2.12 -0.68 3.92; H14 2.74 0.02 2.42; N15 1.62 -1.73 2.12; C16 1.17 -2.89 2.67; C17 1.24 -3.05 4.17; H18 0.68 -2.24 4.67; H19 0.86 -4.01 4.52; H20 2.29 -2.97 4.49; N21 0.73 -3.86 1.87; C22 -0.01 -4.96 2.50; H23 -0.62 -4.64 3.36; H24 0.67 -5.78 2.80; H25 -0.73 -5.40 1.77; Al(s) -1.08 1.80 -0.06; Al(s) 1.38 -1.56 0.09; Co(s) 1.24 0.93 -0.16; Co(s) -1.03 -0.70 -0.20; Co(s) 1.21 -4.05 -0.05"}}, "notes": ["Whatever has over nine atoms other than H is in a wider cell than the rest. Each energy is taken against its own cell's clean slab."], "run_times": ["a search for a fragment's poses with the learned potential PET-MAD (137 atoms): 1,915 s on 16 vCPUs (Intel Xeon).", "a search for a step's saddles with the learned potential PET-MAD (137 atoms): 2,448 s on 16 vCPUs (Intel Xeon).", "rev-vdW-DF2 search for a saddle and its ends in our DFT code, with the learned potential PET-MAD choosing the steps (137 atoms): 3,161 s on 16 vCPUs (Intel Xeon).", "rev-vdW-DF2 relaxation of a slab in our DFT code (112 atoms): 90 s on 16 vCPUs (AMD EPYC).", "rev-vdW-DF2 single point on a slab in our DFT code, with a search for lower electronic states, 3 runs (112 to 137 atoms): 39 to 2,007 s each on 16 vCPUs (AMD EPYC).", "r²SCAN+rVV10 single point on a slab in our DFT code, with a search for lower electronic states, 2 runs (112 to 137 atoms): 187 to 229 s each on 16 vCPUs (AMD EPYC).", "optB88-vdW single point on a slab in our DFT code, with a search for lower electronic states, 2 runs (112 to 137 atoms): 59 to 116 s each on 16 vCPUs (AMD EPYC, Intel Xeon).", "RPBE single point on a slab in our DFT code, with a search for lower electronic states, 2 runs (112 to 137 atoms): 37 to 49 s each on 16 vCPUs (AMD EPYC, Intel Xeon).", "searches for saddles and their ends with a learned potential, and not DFT (137 atoms): 11 s on one shared H100.", "rev-vdW-DF2 force constants of an adsorbate by finite differences in our DFT code, 5 runs (137 atoms): 678 to 1,106 s each on 16 vCPUs (AMD EPYC, Intel Xeon)."]}